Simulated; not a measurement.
{"formula": "Ho6Ni2Sn", "space_group": "Immm", "property": "plasma frequency and Fermi velocity", "method": {"name": "r²SCAN", "program": "Our DFT code and BoltzTraP2 26.3.1", "known_error": "In our tests on 28 metals, its plasma frequencies missed the measured ones by 13% in the median and were mostly too high, most of all in the magnets Fe and FeSn, at 1.7 and 2.6 times the measured."}, "notes": ["BoltzTraP2 interpolated the bands from 591 irreducible k-points. The sums over the Fermi surface are at 300 K, without spin–orbit coupling. The plasma frequency is Drude's, unscreened. All electrons are taken to have one mean free path λ, which isn't calculated. Correlations that make electrons heavier are left out.", "The remaining notes are on the crystal's structure and ground state.", "Ho is calculated as trivalent, with its 4f electrons held in the core, so their moment and levels are left out. Its PAW file is pslibrary's, regenerated with an added f projector that was set by agreement with VASP.", "The ground state's values with spin–orbit coupling are our DFT code's without it, plus the changes that VASP finds in r²SCAN, since our DFT code can't add it with our PAW files that hold 4f electrons in the core."], "values": {"plasma_frequency_eV": 1.66, "rms_fermi_velocity_1e5_m_per_s": 1.78, "resistivity_times_mean_free_path_1e-16_ohm_m2": 34.8, "lowest_plasma_frequency_eV": 1.52, "highest_plasma_frequency_eV": 1.73, "resistivity_times_mean_free_path_along_best_axis_1e-16_ohm_m2": 30.2, "resistivity_times_mean_free_path_along_worst_axis_1e-16_ohm_m2": 39.6}, "structure": {"cell": {"a": 9.222, "b": 9.633, "c": 10.031}, "sites": [["Ho", "8l", 0, 0.2939, 0.2296], ["Ho", "8m", 0.191, 0, 0.1737], ["Ho", "8n", 0.2949, 0.3189, 0], ["Ni", "4g", 0, 0.1464, 0], ["Ni", "4i", 0, 0, 0.3748], ["Sn", "2b", 0, 0.5, 0.5], ["Sn", "2d", 0.5, 0, 0.5]], "relaxed_in": "r²SCAN", "starting_structure": "a calculated one from the Materials Project"}, "ground_state": {"method": "r²SCAN", "program": "our DFT code", "energy_above_hull_meV_per_atom": 35, "magnetic_order_without_4f_moments": "none"}, "notes_on_the_results": {"notes": ["The plasma frequency is 1.73 eV along a, 1.72 along c and 1.52 along b, with a root mean square of 1.66. On their own k-mesh, these sums have 0.82 states per eV and atom at the Fermi level.", "The resistivity times λ is 30.2 × 10⁻¹⁶ Ω m² along c, 35.9 along a and 39.6 along b, with a harmonic mean of 34.8.", "The remaining notes are on the crystal's structure and ground state.", "Its lanthanide's own metal may have a lower magnetic order or stacking than we have counted, which could raise the energy above the hull slightly.", "In r²SCAN the crystal came out without moments, but a metal with much Ho can have a lower state with weak 5d moments, as the element has. Its formation energy, and any height above the hull, would then be slightly too high."]}, "run_times": {"this_property": ["Our DFT code, r²SCAN single point with band energies, 7 runs (18 atoms, 96 k-points): from 18 s (bands at 38 k-points) to 67 s (bands at 591 k-points) on 16 vCPUs (AMD EPYC), summing to 5.6 min.", "BoltzTraP2, band interpolation and Boltzmann transport, 4 runs (18 atoms, 10 bands): from 3 s (38 irreducible k-points) to 4 s (591 irreducible k-points) on 4 vCPUs (AMD EPYC), summing to 13 s.", "Together these used 91 vCPU-minutes."]}}